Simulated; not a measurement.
{"formula": "YScAgAu", "space_group": "P4mm", "property": "Mössbauer parameters", "of": {"nucleus": "197Au"}, "method": {"name": "r²SCAN", "program": "dft", "known_error": "Those of linear gold(I) were 11 to 38% too small, and those of square-planar gold(III) up to 1.9 mm/s off, most of all where the measured one is near zero."}, "notes": ["Spin–orbit coupling is left out, which can move the gradients at and beside Au. In our tests it moved some heavy elements' by next to nothing, and Bi's in Bi₂Se₃ by over half.", "The line was fitted to shifts from −1.47 to +2.45 mm/s, so one outside that range may be further off."], "structure": {"cell": {"a": 3.491, "c": 7.047}, "sites": [["Y", "1a", 0, 0, 0], ["Sc", "1a", 0, 0, 0.4896], ["Ag", "1b", 0.5, 0.5, 0.7182], ["Au", "1b", 0.5, 0.5, 0.2713]], "relaxed_in": "r²SCAN", "starting_structure": "a calculated one from the Alexandria database"}, "values": {"sites": {"Au": {"isomer_shift_mm_per_s": null, "quadrupole_splitting_mm_per_s": -1.1, "Vzz_1e21_V_per_m2": -10.4, "asymmetry": 0, "Vzz_axis": "along c (towards a neighbouring Ag)"}}}, "ground_state": {"method": "r²SCAN", "program": "dft", "energy_above_hull_meV_per_atom": 35, "magnetic_order": "none"}, "notes_on_the_results": {"notes": ["The parameters are for atoms at rest. Velocities are for the γ ray of 77.3 keV. The splitting has the sign of eQVzz, for the ground level's tabulated quadrupole moment Q of +547 mb (Stone, IAEA, INDC(NDS)-0833, 2021).", "At Au the isomer shift comes out as +5.95 mm/s.", "By Löwdin's projections in the DFT code, Au's d orbitals hold 9.59 electrons, and dxy + dx²−y² − (dxz + dyz)/2 − dz² is +0.01, with z along the axis of Vzz. These counts move charge from anions to cations, so they compare only between sites with like neighbours, and to about 0.03 electron. A positive imbalance makes Vzz more positive, but uneven p orbitals, which aren't counted, often outweigh it.", "The isomer shift is against a source in Pt, from the density at the nucleus by a straight line that is fitted to the measured shifts of 12 sites. It misses those by nearly a fifth of their range, so the shift isn't given as a value."]}, "run_times": {"this_property": ["r²SCAN single point with electric field gradients (4 atoms, 11,264 k-points): 2.9 min on 4 vCPUs (Intel Xeon).", "r²SCAN single point with electric field gradients on a coarser k-mesh as a check (4 atoms, 4,624 k-points): 2.3 min on 4 vCPUs (Intel Xeon).", "r²SCAN single point (4 atoms, 2,400 k-points): 28 s on 4 vCPUs (AMD EPYC).", "Together these used 23 vCPU-minutes."]}}